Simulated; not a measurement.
{"stack_from_the_bottom_up": "Ru(0001) | Ca-terminated CaSi(010)", "subject": "The electrical resistance and the adhesion of a clean, sharp join of two conductors, as at the floor of a via in a chip's wiring.", "series": ["Sharp joins with Ru(0001) (what changes is the other conductor, and with it the match of the lattices)", "Sharp joins with Ca-terminated CaSi(010) (what changes is the other conductor, and with it the match of the lattices)"], "method": {"structure": "Plane-wave PAW r²SCAN in our DFT code, at 0 K, with a smooth cutoff centred on 450 eV and no spin–orbit coupling. The slab has 50 atoms and 37 Å², with vacuum beyond it and a dipole correction. Its crystals share one plane lattice, at which each bulk was relaxed along the normal. Each lead's outer planes keep that bulk's spacing, and the upper ones move as one block. The rest was relaxed with 20 k-points in the plane and 0.2 eV of Gaussian smearing, without spin.", "search": "The learned potentials PET-MAD-XS and PET-MAD proposed forms, in 900 relaxations and short anneals. Those varied each crystal's translation and twin, and the number of each lead's atoms at its face (by whole formula units), which come from or go to its bulk. The first, independent searches ended 0.00 and 0.67 J/m² over PET-MAD's lowest, and others went on from their forms, so a lower one may well exist. r²SCAN relaxed 5 forms, and the lowest that kept both leads' crystals whole is given. The faces, their terminations and orientation, and the repeat were chosen, and not searched. Each material's atoms were kept near their own face, so deeper mixing and reaction weren't tried.", "resistance": "Landauer transmission at zero bias between two semi-infinite perfect crystals, from plane-wave PAW DFT in our DFT code, in r²SCAN, PBEsol and LAK (the meta-GGA of Lebeda, Aschebrock and Kümmel), all on one structure. The junction's potential comes from a slab of 100 atoms, with about 15 Å or more of each crystal, k-points that span 57 Å or more, Fermi–Dirac occupations at 300 K and no search for lower electronic states. Each crystal's potential comes from a bulk run of its own. The plane waves fade out smoothly around 450 eV in r²SCAN, 360 eV in PBEsol and 570 eV in LAK. The conductance per area, G, is averaged over the electrons' energies at 300 K, with the atoms at rest, and is summed over 1,245 inequivalent k-points in r²SCAN, which the program refined. With G₁ and G₂ the perfect crystals' ballistic conductances, the specific resistance is 1/G − (1/G₁ + 1/G₂)/2, a formula that takes the arriving electrons' directions to be randomised. 1 fΩ m² is 10⁻¹⁵ Ω m².", "adhesion": "The work of adhesion parts two materials. A bare lead is left with a perfect, pure face, for which any atoms come from or go to its bulk. Each half keeps the stack's plane lattice, and was shaken and relaxed by r²SCAN, with no search for reconstructions. The energies are single points with 42 k-points and 0.15 eV of smearing, extrapolated to none, each with a search for lower electronic states, which tries other magnetic orders in r²SCAN only. PBEsol and RPBE use r²SCAN's structures, scaled evenly to their own mean volume of the two leads."}, "checks_and_errors": {"resistance": "This method missed its lab check. On sharp joins of 27 pairs of elemental metals, the main method differed from the resistances measured in cold, mostly sputtered multilayers by a factor of 1.8 on average, with 16 too high, and several off by over threefold. A magnet counted by a quarter of the sum of its two spins' resistances. Without the 4 pairs that mix most in those samples the mean factor was 1.6. Where two pairs' measurements differ by over 75%, it ordered them rightly 83% of the time. Through a layer of h-BN it was many orders of magnitude under the one measurement, whose transferred sheet may not have been in clean contact. We found no usable measurement for a conducting liner, a residue or a compound's join. As a second code, SIESTA with TBtrans repeated 88 of our smaller junctions in PBEsol, on the same structures and by the same formula. Of those, 53 had a liner or residue, and 81 were drawn at random. It gave no result on 2 more. It hadn't finished 2 more. Our DFT code's whole resistance differed from SIESTA's by a median 1.9%, and by at most 17%.", "adhesion": "Works of adhesion missed our lab check, on 12 similar pairs, nearly all with Cu. Clean cells at 0 K differed from the measurements, most of which were made hot, by 99% of their size on average (10 too high).", "our_tests_of_these_stacks": "In 12 stacks, longer leads with refined k-points moved the resistance by under 4%, but by 9% through graphene. In eight, denser k-points moved the work by under 1%. Relaxing 4 Å more of each lead moved the work by up to 3%, and the resistance by up to 4% in six joins and by 5, 9 and 21% through three crystalline films. In 12 joins drawn at random, a search of twice the effort from another seed found a form over 0.01 J/m² lower once, by 0.02 J/m². Another orientation can change both values far more. ", "limits": "A real join is often rough, mixed or contaminated. A small repeat has no widely spaced misfit dislocations, and fixes the crystals' orientation and strain."}, "layers_in_r²SCAN": {"lower Ru": {"crystal": "hcp", "surface_cells": 6, "principal_strains_in_the_plane_percent": [-1.5, -1.9], "strain_along_the_normal_percent": 0.9}, "upper CaSi": {"crystal": "CrB type", "axes_of_its_indices_A": [4.5, 10.7, 3.9], "surface_cells": 2, "principal_strains_in_the_plane_percent": [2.0, 1.5], "strain_along_the_normal_percent": -1.0, "least_angle_between_its_closest_rows_and_those_of_the_crystal_below_deg": 0}, "atoms_added_to_the_lower_and_the_upper_lead's_perfect_face": [-2, -2]}, "resistance": {"by_method": {"r²SCAN": {"specific_resistance_fOhm_m2": 11.5, "conductance_per_fOhm_m2": 0.0644, "perfect_crystal's_ballistic_conductance_per_fOhm_m2": {"lower Ru": 1.72, "upper CaSi": 0.132}, "percent_of_channels_reflected": {"lower Ru": 96.3, "upper CaSi": 51.3}, "percent_that_must_reflect_for_want_of_a_channel_at_the_same_wavevector_of_this_cell": {"lower Ru": 92.0, "upper CaSi": 0.0}, "program's_estimate_of_the_k_sum's_error_in_the_conductance_percent": 0.8}, "PBEsol": {"specific_resistance_fOhm_m2": 7.91, "conductance_per_fOhm_m2": 0.0896, "perfect_crystal's_ballistic_conductance_per_fOhm_m2": {"lower Ru": 1.7, "upper CaSi": 0.169}, "percent_of_channels_reflected": {"lower Ru": 94.7, "upper CaSi": 46.9}, "percent_that_must_reflect_for_want_of_a_channel_at_the_same_wavevector_of_this_cell": {"lower Ru": 90.0, "upper CaSi": 0.0}, "change_in_the_resistance_on_every_other_k_point_percent": -1.0}, "LAK": {"specific_resistance_fOhm_m2": 15.7, "conductance_per_fOhm_m2": 0.04867, "perfect_crystal's_ballistic_conductance_per_fOhm_m2": {"lower Ru": 1.73, "upper CaSi": 0.109}, "percent_of_channels_reflected": {"lower Ru": 97.2, "upper CaSi": 55.5}, "percent_that_must_reflect_for_want_of_a_channel_at_the_same_wavevector_of_this_cell": {"lower Ru": 94.0, "upper CaSi": 0.0}, "program's_estimate_of_the_k_sum's_error_in_the_conductance_percent": 0.9}}, "range_across_methods_as_percent_of_their_mean": 66.6, "what_it_adds_to_a_via_of_10_by_10_nm_in_r²SCAN_ohm": 115, "specific_resistance_if_the_join_scattered_every_electron_at_random_from_r²SCAN's_leads_fOhm_m2": 4.07}, "adhesion": {"lower Ru | upper CaSi": {"work_of_adhesion_J_m2": {"r²SCAN": 2.42, "PBEsol": 2.59, "RPBE": 1.97}, "work_functions_of_the_parted_faces_in_r²SCAN_eV": {"lower half": 5.03, "upper half": 1.94}}}, "other_low_forms": [{"r²SCAN_energy_over_the_given_form_J_m2": 0.027, "r²SCAN_specific_resistance_fOhm_m2": 12.3, "doubts": ["Some of these results are doubtful; see the notes after them."], "notes_on_the_results": {"doubts": ["In r²SCAN: a crystal's potential in the slab strays from its bulk's by over 0.15 eV somewhere, so the slab may be too short.", "In r²SCAN: a crystal has few channels. "]}}], "with_copper_for_comparison": {"Cu(111) | Ru(0001)": {"specific_resistance_fOhm_m2": {"r²SCAN": 1.05, "PBEsol": 1.06, "LAK": 1.04}, "work_of_adhesion_J_m2": {"r²SCAN": 3.33, "PBEsol": 3.56, "RPBE": 2.57}}, "Cu(111) | Ca-terminated CaSi(010)": {"specific_resistance_fOhm_m2": {"r²SCAN": 7.22, "PBEsol": 5.21, "LAK": 8.55}, "work_of_adhesion_J_m2": {"r²SCAN": 1.4, "PBEsol": 1.48, "RPBE": 1.0}}}, "bonds_and_charges_in_r²SCAN": {"lower Ru | upper CaSi": {"spacing_of_the_two_first_layers_A": -0.05, "their_ranges_of_heights_A": [0.29, 0.78], "pairs_of_the_two_materials": {"Ru-Si": {"shortest_A": 2.35, "within_3.07_A": {"per_nm2": 35.4, "mean_A": 2.51}}, "Ru-Ca": {"shortest_A": 2.67, "within_3.48_A": {"per_nm2": 35.4, "mean_A": 3.06}}}, "atoms_at_the_interface": {"lower Ru": {"Ru": {"atoms": 4, "mean_bader_charge_e": -0.44}}, "upper CaSi": {"Ca": {"atoms": 1, "mean_bader_charge_e": 1.18}, "Si": {"atoms": 1, "mean_bader_charge_e": 0.27}}}}, "the leads' deeper relaxed planes": {"lower Ru": {"Ru": {"atoms": 12, "mean_bader_charge_e": -0.04}}, "upper CaSi": {"Si": {"atoms": 4, "mean_bader_charge_e": -1.14}, "Ca": {"atoms": 4, "mean_bader_charge_e": 1.34}}}, "net_bader_charge_e_per_nm2": {"lower Ru": -6.1, "upper CaSi": 6.1}}, "notes": ["The first layers of the lower Ru and the upper CaSi interlock, with mean heights under 0.5 Å apart, so that interface has one mixed layer.", "In r²SCAN, PBEsol and LAK: a crystal's potential in the slab strays from its bulk's by over 0.15 eV somewhere, so the slab may be too short.", "In r²SCAN, PBEsol and LAK: a crystal has few channels. "], "structure": {"about": "The relaxed slab. Its first 12 atoms and its next 12 are perfect crystal, which the lower and the upper lead continue.", "cell_A": [[4.6138, 0.0, 0.0], [0.0, 7.9573, 0.0], [0.0, 0.0, 38.0]], "atoms_A": [["Ru", 0.001, 0.0, 8.651], ["Ru", 2.308, 1.326, 8.651], ["Ru", 0.001, 2.652, 8.651], ["Ru", 2.308, 3.979, 8.651], ["Ru", 0.001, 5.305, 8.651], ["Ru", 2.308, 6.631, 8.651], ["Ru", 3.844, 6.631, 6.5], ["Ru", 1.537, 0.0, 6.5], ["Ru", 3.844, 1.326, 6.5], ["Ru", 1.537, 2.652, 6.5], ["Ru", 3.844, 3.979, 6.5], ["Ru", 1.537, 5.305, 6.5], ["Si", 2.006, 3.243, 22.535], ["Si", 2.006, 7.221, 22.535], ["Ca", 4.313, 1.253, 23.263], ["Ca", 4.313, 5.232, 23.263], ["Ca", 2.006, 3.243, 25.647], ["Ca", 2.006, 7.221, 25.647], ["Si", 4.313, 1.253, 26.375], ["Si", 4.313, 5.232, 26.375], ["Si", 4.313, 3.243, 27.831], ["Si", 4.313, 7.221, 27.831], ["Ca", 2.006, 1.253, 28.559], ["Ca", 2.006, 5.232, 28.559], ["Ru", 0.007, 0.012, 13.067], ["Ru", 2.321, 1.311, 12.995], ["Ru", 4.588, 2.652, 13.006], ["Ru", 2.341, 3.957, 12.873], ["Ru", 4.593, 5.297, 12.833], ["Ru", 2.331, 6.654, 12.856], ["Ru", 3.86, 6.65, 10.766], ["Ru", 1.529, 0.018, 10.775], ["Ru", 3.843, 1.321, 10.826], ["Ru", 1.527, 2.626, 10.824], ["Ru", 3.854, 3.961, 10.755], ["Ru", 1.54, 5.302, 10.779], ["Ca", 1.588, 2.634, 15.525], ["Si", 4.446, 7.578, 17.082], ["Si", 4.015, 3.035, 17.256], ["Si", 1.506, 5.336, 14.748], ["Ca", 2.016, 1.13, 18.161], ["Ca", 1.953, 5.325, 17.66], ["Ca", 4.305, 3.265, 20.285], ["Ca", 4.32, 7.203, 20.329], ["Si", 2.007, 1.241, 21.139], ["Si", 2.006, 5.254, 21.034], ["Ru", 1.512, 7.722, 15.183], ["Ru", 3.868, 1.256, 15.357], ["Ru", 3.795, 6.559, 15.064], ["Ru", 3.849, 4.162, 15.158]]}, "run_times": ["r²SCAN relaxation of a bulk crystal, in our DFT code (2 atoms): 7 s on 8 vCPUs (AMD EPYC).", "r²SCAN relaxation of a bulk crystal, in our DFT code (4 atoms): 14 s on 16 vCPUs (AMD EPYC).", "r²SCAN relaxation of the bulk crystals on their common plane lattice, in our DFT code (4 atoms): 65 s on 16 vCPUs (Intel Xeon).", "search for the stack's forms with the learned potentials PET-MAD-XS and PET-MAD, 4 runs (50 to 54 atoms): 269 to 499 s each on 16 vCPUs (AMD EPYC, Intel Xeon).", "r²SCAN relaxation of the stack, in our DFT code, 5 runs (49 to 50 atoms): 154 to 394 s each on 16 vCPUs (AMD EPYC, Intel Xeon).", "r²SCAN single point of a strained bulk crystal, in our DFT code, 2 runs (2 to 4 atoms): 21 to 42 s each on 16 vCPUs (AMD EPYC).", "r²SCAN single point, in our DFT code, 4 runs (24 to 50 atoms): 89 to 1,427 s each on 16 vCPUs (AMD EPYC, Intel Xeon).", "r²SCAN relaxation of one of the parted halves, in our DFT code, 2 runs (24 to 30 atoms): 22 to 53 s each on 16 vCPUs (AMD EPYC, Intel Xeon).", "PBEsol relaxation of a bulk crystal, in our DFT code (2 atoms): 10 s on 8 vCPUs (AMD EPYC).", "PBEsol relaxation of a bulk crystal, in our DFT code (4 atoms): 18 s on 16 vCPUs (AMD EPYC).", "PBEsol single point, in our DFT code, 3 runs (24 to 50 atoms): 123 to 187 s each on 16 vCPUs (AMD EPYC, Intel Xeon).", "RPBE relaxation of a bulk crystal, in our DFT code (2 atoms): 7 s on 8 vCPUs (AMD EPYC).", "RPBE relaxation of a bulk crystal, in our DFT code (4 atoms): 21 s on 16 vCPUs (AMD EPYC).", "RPBE single point, in our DFT code, 3 runs (24 to 50 atoms): 104 to 424 s each on 16 vCPUs (Intel Xeon).", "PBEsol single point of a strained bulk crystal, in our DFT code, 2 runs (2 to 4 atoms): 34 to 48 s each on 16 vCPUs (Intel Xeon).", "RPBE single point of a strained bulk crystal, in our DFT code, 2 runs (2 to 4 atoms): 16 to 29 s each on 16 vCPUs (AMD EPYC, Intel Xeon).", "r²SCAN transmission in our DFT code, 4 runs (100 atoms): 52 to 273 s each on one H100.", "PBEsol transmission in our DFT code (100 atoms): 63 s on one H100.", "LAK transmission in our DFT code, 2 runs (100 atoms): 67 to 282 s each on one H100."]}